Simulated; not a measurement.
{"molecule": "HSCH2CH2SH", "what": "The cross section and rate for the ionisation of 1,2-ethanedithiol by electrons, with its polarisability, in the gas", "formula": "C2H6S2", "smiles": "SCCS", "about": "Each species is calculated as one molecule in vacuum, in its lowest form found. Molecules are chosen to fill series, and some have never been made.", "series": ["The ions of the thiols RSH, in the gas"], "method": {"structure": "The lowest form found of the neutral, a singlet, from starts that the learned potential OrbMol-v2 proposed. It was relaxed in ωB97X-D3(BJ), in PySCF.", "cross_section": "The binary-encounter-Bethe (BEB) model of Kim and Rudd (Phys. Rev. A 50, 3954), a formula with no fitted constant, on the binding and kinetic energies of Hartree–Fock orbitals from PySCF 2.15.1. Those are in def2-TZVP. The level with the largest share (96%) of the orbital that ωB97X-D3(BJ)'s ion lacks is moved to ωB97M-V's vertical ionisation energy, as is any that lies above that, and the others keep Hartree–Fock's energies, which are often too deep. The rates depend strongly on those levels, so they're rougher than the peak. It's the total over all the ions that a collision gives, but leaves out excitation followed by autoionisation. Orbitals of like energies are listed together. Atoms beyond Ne have that basis uncontracted, and SBKJC core potentials, after Huo and Kim (Chem. Phys. Lett. 319, 576). Ionisation from those cores is left out.", "on_G₀W₀'s_levels": "The same sum, on ωB97X-D3(BJ)'s orbitals in that basis, with their binding energies from PySCF's G₀W₀ (density-fitted, by analytic continuation), and with no level moved. Each estimates a band of the photoelectron spectrum, without spin–orbit coupling, though beyond about 20 eV a real band often breaks up into satellites. Levels that DFT puts deeper than 40 eV only keep DFT's energies, and are marked so. A level's make-up is Löwdin's, in the free atoms' orbitals.", "dipole_and_polarisability": "ωB97M-V without its VV10 term, in PySCF, with all electrons in x2c-TZVPPall and diffuse functions. The polarisability is the electronic part alone, from the dipole in small static fields."}, "checks_against_measurements": ["On 13 measured peak cross sections of main-group molecules (etchants, CO2 and halides of Si, Ga, Ge and Sn), BEB on Hartree–Fock's levels is off by a mean of 1.54 Å² (20.6%), and it misses the limits that were set beforehand (20% in values, 50% in their differences, and 85% of those with the right sign). Its mean signed error is -9.8%, and its largest is 3.71 Å². Its differences between related molecules are 38% off, and 10 of the 11 that are clearly not zero have the right sign. On those 13, BEB on G₀W₀'s levels is off by 22.7%, and misses the limits too. On 7 more (alcohols, oxides of nitrogen and C2H2), which are too few to judge, the two are off by 12.5% and 20.6%, or 16.1% and 19.5% with a rough value for SiMe4.", "The rates, and the cross sections away from the peak, aren't checked.", "On 240 measured photoelectron bands up to 20 eV, of 50 small closed-shell molecules with no metal (matched in order), G₀W₀ is off by a mean of 0.24 eV (1.6%) and at most 1.0 eV, which passes the limit of 3% that was set beforehand. On 58 measured first bands of closed shells, many with heavy atoms, G₀W₀ is off by a mean of 0.15 eV (1.3%) and at most 0.5 eV, which passes the limit of 3% that was set beforehand. Radicals' aren't checked.", "On 16 measured polarisabilities (of hydrides, halides, three metallocenes and OsO4), ωB97M-V is off by a mean of 0.31 Å³ (3.6%), which passes the limit of 6% that was set beforehand, as do its trends. It had no case like this one, so this counts as unchecked."], "vertical_ionisation_energy_eV": {"ωB97M-V": 9.31, "PBE0-D3(BJ)": 8.95, "r²SCAN-D4": 8.75, "B2GP-PLYP-D3(BJ)": 9.15, "CCSD(T)": 9.4}, "Hartree–Fock_orbitals_[binding_eV,kinetic_eV,electrons]": [[9.8, 21.4, 2, "moved to the ionisation energy"], [10.0, 19.7, 2], [12.5, 23.9, 4], [13.7, 25.3, 2], [15.2, 28.8, 2], [15.5, 22.8, 2], [16.8, 25.3, 2], [17.9, 22.8, 2], [21.9, 28.7, 2], [24.7, 20.7, 2], [27.3, 18.5, 2], [30.0, 27.3, 2], [306.7, 436.0, 4]], "BEB_cross_section_Å²": {"10 eV": 0.135, "12 eV": 0.886, "15 eV": 2.43, "20 eV": 5.39, "30 eV": 9.44, "50 eV": 12.6, "70 eV": 13.0, "100 eV": 12.3, "200 eV": 9.44, "500 eV": 5.37, "1000 eV": 3.21}, "its_peak": {"eV": 67, "Å²": 13.0}, "BEB_rate_coefficient_for_Maxwellian_electrons_m³_per_s": {"kT = 2 eV": {"value": 4.5e-16, "with_the_methods'_highest_and_lowest_ionisation_energies": [4.3e-16, 5.5e-16]}, "kT = 3 eV": {"value": 3.3e-15, "with_the_methods'_highest_and_lowest_ionisation_energies": [3.3e-15, 3.8e-15]}, "kT = 5 eV": {"value": 2e-14, "with_the_methods'_highest_and_lowest_ionisation_energies": [2e-14, 2.2e-14]}, "kT = 10 eV": {"value": 9.7e-14, "with_the_methods'_highest_and_lowest_ionisation_energies": [9.7e-14, 1e-13]}}, "on_G₀W₀'s_levels": {"G₀W₀_levels_[binding_eV,kinetic_eV,electrons,make-up]": [[9.4, 21.8, 2, "90% S 3p"], [9.7, 20.1, 2, "96% S 3p"], [12.0, 24.3, 4, "56% S 3p, 20% C 2p"], [13.1, 26.1, 2, "37% H 1s, 32% S 3p"], [14.2, 28.8, 2, "60% C 2p, 24% H 1s"], [14.7, 23.6, 2, "41% S 3p, 30% C 2p"], [15.6, 25.2, 2, "58% C 2p"], [16.7, 22.8, 2, "54% C 2p, 27% H 1s"], [19.8, 29.8, 2, "32% H 1s, 24% C 2s"], [21.7, 22.1, 2, "41% S 3s, 21% H 1s"], [23.5, 18.3, 2, "52% S 3s"], [26.0, 26.8, 2, "47% C 2s, 23% S 3s"], [280.7, 435.5, 4, "99% C 1s", "DFT's"]], "BEB_cross_section_Å²": {"10 eV": 0.167, "12 eV": 0.941, "15 eV": 2.73, "20 eV": 6.02, "30 eV": 10.5, "50 eV": 13.8, "70 eV": 14.1, "100 eV": 13.4, "200 eV": 10.2, "500 eV": 5.75, "1000 eV": 3.43}, "its_peak": {"eV": 66, "Å²": 14.2}, "BEB_rate_coefficient_for_Maxwellian_electrons_m³_per_s": {"kT = 2 eV": 5e-16, "kT = 3 eV": 3.7e-15, "kT = 5 eV": 2.2e-14, "kT = 10 eV": 1.1e-13}, "agreement": "Its first level, at 9.44 eV, is 1% above ωB97M-V's vertical ionisation energy. Its peak is 9% above that on Hartree–Fock's levels, and its rate at kT = 3 eV is 11% above theirs."}, "in_ωB97M-V": {"dipole_moment_D": 1.15, "mean_polarisability_Å³": 10.3}, "atoms_in_ωB97X-D3(BJ)_Å": "S 0.000 0.000 0.000; C -1.326 -0.694 1.017; C -2.567 0.183 1.113; S -2.302 1.756 1.968; H 0.413 0.915 0.885; H -0.936 -0.922 2.009; H -1.587 -1.641 0.536; H -3.333 -0.333 1.698; H -2.980 0.378 0.123; H -1.645 2.366 0.974", "run_times": ["ωB97X-D3(BJ) relaxations of a neutral species, with its vibrations, and its single points in four functionals and with spin–orbit coupling, and its ions at that structure, its Hartree–Fock orbitals and its dipole in small fields, in PySCF (10 atoms): 450 s on 4 vCPUs (AMD EPYC).", "ωB97X-D3(BJ) single points of a neutral and its cation, with the neutral's Hartree–Fock orbitals and G0W0 levels, in PySCF (10 atoms): 34 s on 4 vCPUs (AMD EPYC)."]}